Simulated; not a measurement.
{"formula": "C5H2S4", "space_group": "P2_12_12_1", "property": "spin–orbit splittings at the band edges", "method": {"name": "r²SCAN with spin–orbit coupling", "program": "dft", "known_error": "In our tests on 11 semiconductors with no atom heavier than tellurium, r²SCAN's split-off energies were typically 5% under the measured ones (in Carrier and Wei, arXiv:cond-mat/0403409), while its gaps are usually too narrow, and its spin splittings have had only one test against measurement (Sakano et al., arXiv:1205.3005)."}, "notes": ["The bands, and so the gap, were made self-consistent with spin–orbit coupling, with no atom moved.", "Coordinates of k are in the reciprocal axes of the conventional cell."], "caution": "The crystal's structure or ground state is in some doubt; see the notes after the results.", "structure": {"cell": {"a": 3.861, "b": 9.185, "c": 18.895}, "sites": [["C", "4a", -0.0013, 0.0816, 0.0813], ["C", "4a", 0.0938, 0.4688, 0.4622], ["C", "4a", 0.1416, 0.0336, 0.147], ["C", "4a", 0.1511, 0.8852, 0.153], ["C", "4a", 0.1699, 0.3164, 0.1501], ["H", "4a", 0.2016, 0.4718, 0.5149], ["H", "4a", 0.2446, 0.8202, 0.1965], ["S", "4a", -0.0114, 0.8057, 0.0782], ["S", "4a", 0.0289, 0.7693, 0.4293], ["S", "4a", 0.223, 0.8296, 0.7042], ["S", "4a", 0.2473, 0.5141, 0.6721]], "relaxed_in": "r²SCAN+rVV10", "starting_structure": "a measured one from the Crystallography Open Database"}, "values": {"r²SCAN_gap_without_the_coupling_eV": 1.86, "r²SCAN_gap_with_the_coupling_eV": 1.86, "valence_top_at": "near k = (0, 0, 0.33)", "conduction_bottom_at": "near k = (0.46, 0, 0)", "valence_spin_splitting_meV": 1, "conduction_spin_splitting_meV": 1}, "ground_state": {"method": "r²SCAN+rVV10", "program": "dft", "energy_above_hull_meV_per_atom": 247, "magnetic_order": "none"}, "notes_on_the_results": {"notes": ["Without the coupling, neither edge is a threefold level that lies clear of the other bands, so no split-off energy is given.", "Spins at the valence edge: the band's two branches lie within 1 meV of each other. At the zone-boundary point k = (0, 0, 0.5) the level is fourfold, or nearly, so no one linear coefficient describes it.", "Spins at the conduction edge: the band's two branches lie within 1 meV of each other. The edge lies 0.068 Å⁻¹ from the zone-boundary point k = (0.5, 0, 0), where time reversal makes them meet, and 3.7 meV lower than the band there. That is more than the splitting, so the edge has been moved by something else, and no linear coefficient describes it.", "The remaining notes are on the crystal's structure and ground state.", "In our tests on crystals of molecules, so narrow a gap in r²SCAN+rVV10 was typically 25 to 40% narrower than HSE06's, which may itself be too narrow."]}, "run_times": {"this_property": ["r²SCAN single point (44 atoms, 16 k-points): 19 s on 4 vCPUs (AMD EPYC).", "r²SCAN single point (44 atoms, 64 k-points): 34 s on 16 vCPUs (Intel Xeon).", "r²SCAN single point with band energies, 3 runs (44 atoms, 16 k-points): from 10 s (bands at 15 k-points) to 38 s (bands at 42 k-points) on 16 vCPUs, summing to 63 s.", "r²SCAN+SOC single point with band energies (44 atoms, 16 k-points, with a search for the band edges over many further k-points): 4.0 min on 16 vCPUs (Intel Xeon).", "Together these used 91 vCPU-minutes."]}}